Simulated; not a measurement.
{"material": "VPt on SiGe(001)", "family": "metallic compounds on silicon and germanium", "design": {"semiconductor": "SiGe", "face": "(001)", "contact": "VPt"}, "name": "VPt on SiGe(001)", "semiconductor": "SiGe", "semiconductor_face": "(001)", "contact": "VPt", "contact_structure": "relaxed from COD 1538690", "contact_space_group": "P4/mmm", "spin": "none, so any magnetic order is left out", "terminating_element": null, "segregated_element": null, "method": "Periodic cells of alternating semiconductor and contact, each with two interfaces and its own orientation of the contact, which takes the strain. The learned potential PET-MAD chose each cell's endings and arrangement. Our DFT code then relaxed all but the semiconductor's middle in r²SCAN (PAW, 480 eV). A barrier joins r²SCAN's Fermi level to the bulk's HSE06 band edges through the electrostatic potential in that middle, with spin–orbit coupling in the valence edge. It and the interface energy are means of the cell's two interfaces. The interface energy is against the bulk semiconductor and the strained contact, whose strain energy is the learned potential's, at the chemical potentials given, which are in the middle of any range that is left free, and against the pure element for any added atoms. That with no reservoir has each cell at the potentials that favour it least, of those that the two crystals allow. A relaxation has settled once its forces are under 0.12 eV/Å and the next step promises under 0.03 eV, or once they are under 0.35 eV/Å and two steps have gained under 0.03 eV.", "check_against_measurements": {"summary": "This method failed its comparison with measurements on such contacts. Against published barriers of 12 compound contacts on Si and Ge, half of them sputtered nitrides and most with one reading, it was 0.30 eV off (root mean square). The difference between two contacts was 0.36 eV off, which is worse than the 0.26 eV of predicting none, and had the right sign in only 7 of 18 pairs that differ by 0.2 eV or more. Three of the nitrides, including the worst miss, had an amorphous layer at the interface, which the calculation lacks, but it fails without them too. SiGe and interface energies are unchecked. So these values are this method's, and aren't known to be a real contact's.", "properties": {}}, "notes": ["every interface is clean and at 0 K; the search lets the outer 3 to 4 Å of each crystal mix, which for a reactive metal can take up most or all of the contact, as that may be only 11 Å thick", "the search is short and can miss the lowest arrangement, and the barriers have no image lowering or band bending", "the k-mesh is shifted to leave out the zone's centre, so states at a band's very edge aren't sampled; a negative barrier means that the Fermi level lies in the band, and its size is rough", "VASP supplied the band edges' small steps from the k-mesh to the true extrema, and the spin–orbit shift", "SiGe is an ordered crystal, which stands for the alloy with equal parts"], "caution": "Some of these results are doubtful; see the notes after them.", "electron_barrier_eV": 0.78, "hole_barrier_eV": 0.26, "hse06_band_gap_eV": 1.03, "interface_energy_J_per_m2": 0.24, "interface_energy_with_no_reservoir_J_per_m2": 0.81, "values_are": "means over the cells", "cells_without_a_result": 0, "barrier_standard_error_eV": 0.15, "barrier_standard_error_is": "from the difference between a cell's two interfaces", "chemical_potentials_against_the_elements_eV": {"Si": 0.01, "Ge": 0.01, "V": -0.62, "Pt": -0.62}, "cells": [{"contact_face": "(110)", "contact_strains_percent": [3.3, 0.9], "area_angstrom2": 61.5, "formula": "Ge30Pt29Si36V23", "electron_barrier_eV": 0.92, "hole_barrier_eV": 0.12, "interface_energy_J_per_m2": 0.29, "rough_electron_barriers_at_the_semiconductors_upper_and_lower_faces_from_the_field_in_its_middle_eV": [1.36, 0.48], "k_mesh": [4, 4, 1], "largest_force_eV_per_angstrom": 0.099, "relaxation_settled": true, "thickest_mixed_layer_angstrom": 0.5, "contact_atoms": 52, "contact_atoms_over_3.6_angstrom_from_the_semiconductors": 24, "structure_from_the_learned_potential": {"lattice_angstrom": [[7.841, 0.0, 0.0], [0.0, 7.841, 0.0], [3.918, 1.95, 34.55]], "species": ["Pt", "Pt", "Pt", "Pt", "V", "V", "V", "V", "V", "V", "V", "Pt", "Pt", "Pt", "Pt", "Pt", "Si", "Si", "Si", "Si", "Ge", "Ge", "Ge", "Ge", "Si", "Si", "Si", "Si", "Ge", "Ge", "Ge", "Ge", "Si", "Si", "Si", "Si", "Ge", "Ge", "Ge", "Ge", "Si", "Si", "Si", "Si", "Ge", "Ge", "Ge", "Ge", "Si", "Si", "Si", "Si", "Ge", "Ge", "Ge", "Ge", "Si", "Si", "Si", "Si", "Ge", "Ge", "Ge", "Ge", "Si", "Si", "Si", "Si", "Ge", "Ge", "Ge", "Ge", "Si", "Si", "Si", "Si", "Ge", "Ge", "Pt", "Pt", "Pt", "Pt", "Si", "Si", "Si", "Si", "Pt", "Pt", "Pt", "Pt", "V", "V", "V", "V", "V", "V", "V", "V", "Pt", "Pt", "Pt", "Pt", "V", "V", "V", "V", "Pt", "Pt", "Pt", "Pt", "V", "V", "V", "V", "Pt", "Pt", "Pt", "Pt"], "cartesian_positions_angstrom": [[7.842, 3.862, -15.178], [7.842, 0.067, -15.177], [3.922, 3.945, -15.182], [3.922, 7.824, -15.182], [5.874, 1.964, -15.199], [1.956, 1.964, -15.197], [5.863, 5.884, -15.177], [1.976, 5.886, -15.182], [3.923, 5.886, -13.497], [3.926, 1.964, -13.504], [7.845, 1.966, -13.429], [7.845, 5.886, -13.301], [1.988, 0.05, -13.251], [5.857, 0.049, -13.25], [5.856, 3.881, -13.25], [1.987, 3.881, -13.251], [7.842, 7.822, -11.846], [7.842, 3.949, -11.846], [3.92, 3.916, -11.823], [3.922, 7.851, -11.823], [7.845, 1.964, -10.43], [3.922, 5.882, -10.398], [3.924, 1.962, -10.386], [7.841, 5.885, -10.37], [5.899, 1.966, -9.04], [1.949, 1.966, -9.04], [5.879, 5.887, -9.022], [1.964, 5.887, -9.023], [1.961, 7.85, -7.635], [5.882, 7.85, -7.634], [5.882, 3.921, -7.634], [1.961, 3.921, -7.635], [3.92, 3.919, -6.243], [3.92, 0.004, -6.243], [0.0, 3.921, -6.243], [0.0, 0.002, -6.243], [3.921, 5.881, -4.852], [3.921, 1.96, -4.852], [0.0, 5.881, -4.852], [0.0, 1.96, -4.852], [5.881, 1.96, -3.465], [5.881, 5.881, -3.465], [1.96, 1.96, -3.465], [1.96, 5.881, -3.465], [5.881, 3.921, -2.079], [5.881, 0.0, -2.079], [1.96, 3.921, -2.079], [1.96, 0.0, -2.079], [0.0, 0.0, -0.693], [0.0, 3.921, -0.693], [3.921, 0.0, -0.693], [3.921, 3.921, -0.693], [0.0, 1.96, 0.693], [0.0, 5.881, 0.693], [3.921, 1.96, 0.693], [3.921, 5.881, 0.693], [1.96, 5.881, 2.079], [1.96, 1.96, 2.079], [5.881, 5.881, 2.079], [5.881, 1.96, 2.079], [1.96, 0.0, 3.465], [1.96, 3.921, 3.465], [5.881, 0.0, 3.465], [5.881, 3.921, 3.465], [3.921, 3.921, 4.852], [3.921, 0.0, 4.852], [7.841, 3.921, 4.852], [7.841, 0.0, 4.852], [3.921, 5.83, 6.253], [3.923, 2.007, 6.249], [7.841, 5.83, 6.253], [7.844, 2.007, 6.249], [1.962, 2.666, 7.526], [5.883, 2.666, 7.526], [1.96, 5.169, 7.53], [5.881, 5.169, 7.53], [1.962, 7.839, 8.788], [5.883, 7.839, 8.788], [5.88, 2.438, 9.893], [1.96, 2.438, 9.893], [1.957, 5.399, 9.897], [5.878, 5.399, 9.897], [-0.0, 3.917, 10.251], [3.92, 3.917, 10.248], [7.841, 7.826, 10.356], [3.92, 7.826, 10.357], [7.841, 1.967, 11.862], [3.92, 1.968, 11.862], [3.92, 5.853, 11.868], [7.84, 5.854, 11.868], [5.882, 7.832, 11.909], [1.96, 7.832, 11.909], [5.88, 3.912, 12.184], [1.964, 3.912, 12.184], [3.916, 7.833, 13.732], [3.917, 3.911, 13.828], [7.837, 7.833, 13.742], [7.838, 3.911, 13.822], [5.878, 5.92, 13.756], [5.878, 1.902, 13.753], [1.96, 5.92, 13.756], [1.96, 1.902, 13.753], [1.948, 7.834, 15.657], [1.96, 3.913, 15.638], [5.888, 7.834, 15.658], [5.877, 3.913, 15.638], [3.919, 5.895, 15.64], [3.919, 1.93, 15.639], [7.84, 5.874, 15.637], [7.84, 1.95, 15.636], [7.836, 7.834, 17.47], [7.838, 3.913, 17.492], [3.919, 7.833, 17.509], [3.917, 3.914, 17.515], [1.962, 5.888, 17.5], [1.962, 1.94, 17.5], [5.876, 5.886, 17.5], [5.876, 1.941, 17.5]]}, "structure_relaxed_in_r2scan": {"lattice_angstrom": [[7.841, 0.0, 0.0], [0.0, 7.841, 0.0], [3.92, 1.951, 34.53]], "species": ["Pt", "Pt", "Pt", "Pt", "V", "V", "V", "V", "V", "V", "V", "Pt", "Pt", "Pt", "Pt", "Pt", "Si", "Si", "Si", "Si", "Ge", "Ge", "Ge", "Ge", "Si", "Si", "Si", "Si", "Ge", "Ge", "Ge", "Ge", "Si", "Si", "Si", "Si", "Ge", "Ge", "Ge", "Ge", "Si", "Si", "Si", "Si", "Ge", "Ge", "Ge", "Ge", "Si", "Si", "Si", "Si", "Ge", "Ge", "Ge", "Ge", "Si", "Si", "Si", "Si", "Ge", "Ge", "Ge", "Ge", "Si", "Si", "Si", "Si", "Ge", "Ge", "Ge", "Ge", "Si", "Si", "Si", "Si", "Ge", "Ge", "Pt", "Pt", "Pt", "Pt", "Si", "Si", "Si", "Si", "Pt", "Pt", "Pt", "Pt", "V", "V", "V", "V", "V", "V", "V", "V", "Pt", "Pt", "Pt", "Pt", "V", "V", "V", "V", "Pt", "Pt", "Pt", "Pt", "V", "V", "V", "V", "Pt", "Pt", "Pt", "Pt"], "cartesian_positions_angstrom": [[7.842, 3.82, -15.197], [7.842, 0.105, -15.197], [3.922, 3.95, -15.203], [3.922, 7.816, -15.204], [5.853, 1.963, -15.131], [1.99, 1.963, -15.132], [5.857, 5.883, -15.11], [1.986, 5.883, -15.11], [3.923, 5.883, -13.473], [3.921, 1.962, -13.458], [7.842, 1.962, -13.4], [7.841, 5.883, -13.317], [1.992, 0.04, -13.278], [5.851, 0.041, -13.279], [5.851, 3.885, -13.278], [1.992, 3.885, -13.278], [7.842, 7.798, -11.845], [7.843, 3.968, -11.845], [3.922, 3.914, -11.813], [3.922, 7.852, -11.813], [7.842, 1.962, -10.457], [3.922, 5.882, -10.416], [3.922, 1.961, -10.402], [7.842, 5.883, -10.353], [5.896, 1.962, -9.053], [1.946, 1.962, -9.053], [5.864, 5.883, -9.016], [1.979, 5.882, -9.017], [1.961, 7.852, -7.643], [5.881, 7.852, -7.642], [5.882, 3.912, -7.643], [1.961, 3.912, -7.643], [3.921, 3.917, -6.247], [3.921, 0.004, -6.247], [0.001, 3.921, -6.248], [0.001, 0.0, -6.247], [3.921, 5.881, -4.852], [3.921, 1.96, -4.852], [0.0, 5.881, -4.852], [0.0, 1.96, -4.852], [5.881, 1.96, -3.465], [5.881, 5.881, -3.465], [1.96, 1.96, -3.465], [1.96, 5.881, -3.465], [5.881, 3.921, -2.079], [5.881, 0.0, -2.079], [1.96, 3.921, -2.079], [1.96, 0.0, -2.079], [0.0, 0.0, -0.693], [0.0, 3.921, -0.693], [3.921, 0.0, -0.693], [3.921, 3.921, -0.693], [0.0, 1.96, 0.693], [0.0, 5.881, 0.693], [3.921, 1.96, 0.693], [3.921, 5.881, 0.693], [1.96, 5.881, 2.079], [1.96, 1.96, 2.079], [5.881, 5.881, 2.079], [5.881, 1.96, 2.079], [1.96, 0.0, 3.465], [1.96, 3.921, 3.465], [5.881, 0.0, 3.465], [5.881, 3.921, 3.465], [3.921, 3.921, 4.852], [3.921, 0.0, 4.852], [7.841, 3.921, 4.852], [7.841, 0.0, 4.852], [3.921, 5.84, 6.262], [3.922, 2.001, 6.262], [7.842, 5.841, 6.261], [7.842, 2.0, 6.26], [1.96, 2.7, 7.506], [5.884, 2.7, 7.506], [1.96, 5.142, 7.507], [5.884, 5.142, 7.507], [1.968, 7.838, 8.83], [5.884, 7.838, 8.831], [5.881, 2.403, 9.889], [1.96, 2.403, 9.889], [1.96, 5.43, 9.892], [5.881, 5.43, 9.892], [0.0, 3.915, 10.236], [3.92, 3.915, 10.249], [7.846, 7.832, 10.405], [3.925, 7.832, 10.401], [7.842, 1.974, 11.9], [3.921, 1.985, 11.898], [3.921, 5.842, 11.902], [7.842, 5.852, 11.903], [5.876, 7.834, 11.959], [1.969, 7.834, 11.959], [5.886, 3.914, 12.148], [1.957, 3.914, 12.148], [3.922, 7.834, 13.723], [3.92, 3.913, 13.81], [7.842, 7.834, 13.759], [7.841, 3.913, 13.793], [5.882, 5.912, 13.785], [5.882, 1.914, 13.784], [1.961, 5.911, 13.785], [1.961, 1.915, 13.784], [1.945, 7.834, 15.656], [1.968, 3.914, 15.65], [5.9, 7.834, 15.656], [5.877, 3.913, 15.649], [3.922, 5.891, 15.64], [3.922, 1.935, 15.64], [7.842, 5.855, 15.644], [7.842, 1.972, 15.643], [7.842, 7.834, 17.465], [7.842, 3.913, 17.521], [3.922, 7.834, 17.522], [3.923, 3.914, 17.506], [1.968, 5.89, 17.485], [1.968, 1.938, 17.485], [5.876, 5.89, 17.485], [5.876, 1.938, 17.485]]}}, {"contact_face": "(100)", "contact_strains_percent": [0.9, -2.6], "area_angstrom2": 61.5, "formula": "Ge31Pt36Si36V30", "electron_barrier_eV": 0.81, "hole_barrier_eV": 0.22, "interface_energy_J_per_m2": 0.36, "k_mesh": [4, 4, 1], "largest_force_eV_per_angstrom": 0.063, "relaxation_settled": true, "thickest_mixed_layer_angstrom": 2.0, "contact_atoms": 66, "contact_atoms_over_3.6_angstrom_from_the_semiconductors": 32, "structure_from_the_learned_potential": {"lattice_angstrom": [[7.841, 0.0, 0.0], [0.0, 7.841, 0.0], [3.362, -0.579, 37.363]], "species": ["Pt", "Pt", "Pt", "Pt", "Pt", "Pt", "V", "V", "V", "V", "V", "V", "Si", "Si", "Pt", "Pt", "Pt", "Pt", "Si", "Ge", "Pt", "Pt", "Ge", "Ge", "Si", "Si", "Si", "Si", "Ge", "Ge", "Ge", "Ge", "Si", "Si", "Si", "Si", "Ge", "Ge", "Ge", "Ge", "Si", "Si", "Si", "Si", "Ge", "Ge", "Ge", "Ge", "Si", "Si", "Si", "Si", "Ge", "Ge", "Ge", "Ge", "Si", "Si", "Si", "Si", "Ge", "Ge", "Ge", "Ge", "Si", "Si", "Si", "Si", "Ge", "Ge", "Ge", "Ge", "Si", "Si", "Si", "Si", "Ge", "Ge", "Ge", "Ge", "Pt", "Si", "Si", "Pt", "Si", "Pt", "Pt", "Pt", "Pt", "Si", "Si", "V", "V", "V", "V", "V", "V", "Pt", "Pt", "Pt", "Pt", "Pt", "Pt", "V", "V", "V", "V", "V", "V", "Pt", "Pt", "Pt", "Pt", "Pt", "Pt", "V", "V", "V", "V", "V", "V", "Pt", "Pt", "Pt", "Pt", "Pt", "Pt", "V", "V", "V", "V", "V", "V"], "cartesian_positions_angstrom": [[2.292, 5.895, -14.758], [6.174, 0.67, -14.747], [6.172, 3.289, -14.749], [2.267, 3.28, -14.734], [2.28, 0.664, -14.727], [6.148, 5.905, -14.654], [0.302, 7.204, -13.471], [0.243, 4.62, -13.484], [0.35, 1.947, -13.45], [4.26, 4.567, -13.398], [4.166, 1.944, -13.371], [4.258, 7.249, -13.342], [2.224, 5.837, -12.34], [6.228, 0.728, -12.283], [6.156, 3.216, -12.076], [2.13, 3.369, -12.031], [2.223, 0.513, -11.988], [6.381, 6.099, -11.661], [0.189, 4.348, -10.907], [4.188, 3.876, -10.763], [3.812, 6.346, -10.531], [0.1, 1.915, -10.438], [0.362, 7.28, -10.484], [3.811, 1.124, -10.108], [5.74, 5.993, -9.202], [5.988, 1.911, -9.121], [1.962, 5.946, -9.094], [1.855, 1.898, -8.869], [5.865, 3.955, -7.776], [5.929, 0.001, -7.625], [1.968, 3.957, -7.641], [1.941, 7.782, -7.497], [3.945, 3.937, -6.284], [3.956, -0.01, -6.236], [-0.031, 3.937, -6.301], [-0.019, -0.012, -6.192], [3.921, 5.881, -4.852], [3.921, 1.96, -4.852], [0.0, 5.881, -4.852], [0.0, 1.96, -4.852], [5.881, 1.96, -3.465], [5.881, 5.881, -3.465], [1.96, 1.96, -3.465], [1.96, 5.881, -3.465], [5.881, 3.921, -2.079], [5.881, 0.0, -2.079], [1.96, 3.921, -2.079], [1.96, 0.0, -2.079], [0.0, 0.0, -0.693], [0.0, 3.921, -0.693], [3.921, 0.0, -0.693], [3.921, 3.921, -0.693], [0.0, 1.96, 0.693], [0.0, 5.881, 0.693], [3.921, 1.96, 0.693], [3.921, 5.881, 0.693], [1.96, 5.881, 2.079], [1.96, 1.96, 2.079], [5.881, 5.881, 2.079], [5.881, 1.96, 2.079], [1.96, 0.0, 3.465], [1.96, 3.921, 3.465], [5.881, 0.0, 3.465], [5.881, 3.921, 3.465], [3.921, 3.921, 4.852], [3.921, 0.0, 4.852], [7.841, 3.921, 4.852], [7.841, 0.0, 4.852], [3.95, 5.886, 6.233], [3.904, 1.945, 6.285], [7.869, 5.89, 6.268], [7.797, 1.953, 6.205], [2.019, 5.902, 7.646], [5.887, 5.911, 7.651], [1.867, 1.898, 7.602], [5.902, 1.958, 7.676], [5.929, 3.951, 9.032], [1.859, 7.828, 9.103], [1.965, 3.872, 8.946], [6.129, 7.848, 9.069], [3.914, 3.674, 10.444], [3.438, 1.286, 10.618], [7.916, 4.391, 10.541], [0.006, 7.157, 10.642], [3.884, 6.16, 10.778], [5.348, 8.052, 11.527], [1.858, 5.51, 11.878], [1.606, 2.668, 11.777], [5.869, 5.203, 11.814], [5.608, 2.686, 12.071], [1.677, 8.017, 12.114], [7.526, 1.411, 13.177], [7.558, 6.586, 13.261], [7.65, 3.927, 13.246], [3.645, 4.068, 13.247], [3.627, 1.432, 13.279], [3.722, 6.672, 13.342], [5.653, 7.937, 14.479], [1.694, 5.327, 14.572], [5.607, 2.705, 14.552], [5.64, 5.324, 14.54], [1.707, 2.714, 14.55], [1.671, 7.947, 14.557], [7.585, 6.639, 15.931], [3.666, 6.634, 15.908], [7.58, 1.41, 15.89], [3.664, 1.392, 15.898], [7.582, 4.007, 15.924], [3.666, 4.006, 15.909], [1.707, 5.322, 17.266], [5.623, 5.323, 17.24], [1.703, 7.936, 17.252], [5.623, 7.937, 17.23], [1.702, 2.707, 17.246], [5.624, 2.708, 17.254], [7.584, 6.628, 18.587], [3.664, 6.629, 18.597], [7.584, 1.401, 18.588], [3.663, 1.4, 18.598], [7.583, 4.012, 18.589], [3.665, 4.011, 18.588], [1.701, 5.32, 19.961], [5.626, 5.32, 19.918], [1.699, 7.934, 19.926], [5.627, 7.934, 19.93], [1.701, 2.707, 19.927], [5.626, 2.708, 19.936], [7.586, 6.627, 21.279], [3.663, 6.622, 21.281], [7.584, 1.391, 21.277], [3.663, 1.39, 21.263], [7.585, 4.017, 21.286], [3.663, 4.022, 21.279]]}, "structure_relaxed_in_r2scan": {"lattice_angstrom": [[7.841, 0.0, 0.0], [0.0, 7.841, 0.0], [3.333, -0.586, 37.361]], "species": ["Pt", "Pt", "Pt", "Pt", "Pt", "Pt", "V", "V", "V", "V", "V", "V", "Si", "Si", "Pt", "Pt", "Pt", "Pt", "Si", "Ge", "Pt", "Pt", "Ge", "Ge", "Si", "Si", "Si", "Si", "Ge", "Ge", "Ge", "Ge", "Si", "Si", "Si", "Si", "Ge", "Ge", "Ge", "Ge", "Si", "Si", "Si", "Si", "Ge", "Ge", "Ge", "Ge", "Si", "Si", "Si", "Si", "Ge", "Ge", "Ge", "Ge", "Si", "Si", "Si", "Si", "Ge", "Ge", "Ge", "Ge", "Si", "Si", "Si", "Si", "Ge", "Ge", "Ge", "Ge", "Si", "Si", "Si", "Si", "Ge", "Ge", "Ge", "Ge", "Pt", "Si", "Si", "Pt", "Si", "Pt", "Pt", "Pt", "Pt", "Si", "Si", "V", "V", "V", "V", "V", "V", "Pt", "Pt", "Pt", "Pt", "Pt", "Pt", "V", "V", "V", "V", "V", "V", "Pt", "Pt", "Pt", "Pt", "Pt", "Pt", "V", "V", "V", "V", "V", "V", "Pt", "Pt", "Pt", "Pt", "Pt", "Pt", "V", "V", "V", "V", "V", "V"], "cartesian_positions_angstrom": [[2.305, 5.922, -14.812], [6.208, 0.696, -14.785], [6.211, 3.3, -14.808], [2.286, 3.312, -14.778], [2.296, 0.688, -14.775], [6.192, 5.927, -14.677], [0.318, 7.24, -13.462], [0.276, 4.642, -13.527], [0.393, 1.966, -13.47], [4.298, 4.597, -13.467], [4.174, 1.962, -13.382], [4.287, 7.268, -13.429], [2.26, 5.897, -12.416], [6.224, 0.732, -12.317], [6.198, 3.205, -12.176], [2.178, 3.452, -12.104], [2.304, 0.534, -12.047], [6.338, 6.078, -11.754], [0.175, 4.253, -10.991], [4.256, 3.877, -10.855], [3.799, 6.405, -10.538], [0.092, 1.846, -10.46], [0.415, 7.195, -10.577], [3.784, 1.176, -10.071], [5.684, 5.938, -9.238], [6.008, 1.846, -9.105], [2.012, 6.028, -9.043], [1.839, 1.898, -8.859], [5.863, 3.916, -7.793], [5.912, -0.054, -7.632], [1.941, 3.988, -7.671], [1.921, 7.826, -7.455], [3.926, 3.939, -6.294], [3.951, -0.011, -6.221], [-0.034, 3.941, -6.297], [-0.044, -0.023, -6.174], [3.921, 5.881, -4.852], [3.921, 1.96, -4.852], [0.0, 5.881, -4.852], [0.0, 1.96, -4.852], [5.881, 1.96, -3.465], [5.881, 5.881, -3.465], [1.96, 1.96, -3.465], [1.96, 5.881, -3.465], [5.881, 3.921, -2.079], [5.881, 0.0, -2.079], [1.96, 3.921, -2.079], [1.96, 0.0, -2.079], [0.0, 0.0, -0.693], [0.0, 3.921, -0.693], [3.921, 0.0, -0.693], [3.921, 3.921, -0.693], [0.0, 1.96, 0.693], [0.0, 5.881, 0.693], [3.921, 1.96, 0.693], [3.921, 5.881, 0.693], [1.96, 5.881, 2.079], [1.96, 1.96, 2.079], [5.881, 5.881, 2.079], [5.881, 1.96, 2.079], [1.96, 0.0, 3.465], [1.96, 3.921, 3.465], [5.881, 0.0, 3.465], [5.881, 3.921, 3.465], [3.921, 3.921, 4.852], [3.921, 0.0, 4.852], [7.841, 3.921, 4.852], [7.841, 0.0, 4.852], [3.92, 5.872, 6.239], [3.917, 1.954, 6.289], [7.856, 5.889, 6.281], [7.812, 1.952, 6.198], [2.001, 5.851, 7.684], [5.852, 5.94, 7.646], [1.878, 1.879, 7.601], [5.924, 1.965, 7.668], [5.983, 3.966, 8.988], [1.858, 7.81, 9.079], [1.991, 3.795, 9.04], [6.129, 7.868, 9.088], [4.015, 3.569, 10.433], [3.467, 1.211, 10.614], [7.854, 4.551, 10.575], [-0.004, 7.148, 10.611], [3.851, 6.081, 10.847], [5.408, 8.053, 11.614], [1.786, 5.572, 11.916], [1.65, 2.758, 11.757], [5.818, 5.203, 11.86], [5.667, 2.688, 12.083], [1.648, 8.082, 12.109], [7.536, 1.447, 13.196], [7.543, 6.661, 13.246], [7.659, 3.97, 13.226], [3.634, 4.072, 13.224], [3.642, 1.485, 13.235], [3.73, 6.677, 13.332], [5.647, 7.963, 14.48], [1.687, 5.362, 14.568], [5.626, 2.735, 14.55], [5.648, 5.341, 14.538], [1.695, 2.736, 14.518], [1.685, 7.974, 14.55], [7.586, 6.662, 15.919], [3.663, 6.652, 15.872], [7.583, 1.431, 15.873], [3.667, 1.419, 15.85], [7.584, 4.037, 15.916], [3.665, 4.038, 15.864], [1.715, 5.34, 17.255], [5.619, 5.34, 17.217], [1.713, 7.952, 17.237], [5.619, 7.956, 17.208], [1.705, 2.724, 17.209], [5.617, 2.727, 17.239], [7.584, 6.64, 18.561], [3.666, 6.644, 18.591], [7.582, 1.414, 18.546], [3.668, 1.415, 18.568], [7.586, 4.028, 18.546], [3.664, 4.03, 18.557], [1.705, 5.337, 19.941], [5.628, 5.333, 19.877], [1.699, 7.951, 19.892], [5.63, 7.948, 19.898], [1.698, 2.722, 19.882], [5.63, 2.722, 19.904], [7.591, 6.647, 21.263], [3.658, 6.64, 21.261], [7.584, 1.41, 21.267], [3.662, 1.407, 21.24], [7.586, 4.03, 21.284], [3.658, 4.024, 21.251]]}}, {"contact_face": "(001)", "contact_strains_percent": [3.3, 3.3], "area_angstrom2": 61.5, "formula": "Ge32Pt33Si35V24", "electron_barrier_eV": 0.6, "hole_barrier_eV": 0.44, "interface_energy_J_per_m2": 0.06, "rough_electron_barriers_at_the_semiconductors_upper_and_lower_faces_from_the_field_in_its_middle_eV": [0.51, 0.68], "k_mesh": [4, 4, 1], "largest_force_eV_per_angstrom": 0.116, "relaxation_settled": true, "thickest_mixed_layer_angstrom": 1.4, "contact_atoms": 57, "contact_atoms_over_3.6_angstrom_from_the_semiconductors": 32, "structure_from_the_learned_potential": {"lattice_angstrom": [[7.841, 0.0, 0.0], [0.0, 7.841, 0.0], [-3.926, -0.009, 36.69]], "species": ["V", "V", "V", "V", "V", "V", "V", "V", "Pt", "Pt", "Pt", "Pt", "Pt", "Pt", "Pt", "Pt", "Si", "Si", "Si", "Ge", "Pt", "Ge", "Ge", "Ge", "Si", "Si", "Si", "Si", "Ge", "Ge", "Ge", "Ge", "Si", "Si", "Si", "Si", "Ge", "Ge", "Ge", "Ge", "Si", "Si", "Si", "Si", "Ge", "Ge", "Ge", "Ge", "Si", "Si", "Si", "Si", "Ge", "Ge", "Ge", "Ge", "Si", "Si", "Si", "Si", "Ge", "Ge", "Ge", "Ge", "Si", "Si", "Si", "Si", "Ge", "Ge", "Ge", "Ge", "Si", "Si", "Si", "Si", "Ge", "Ge", "Ge", "Ge", "Si", "Si", "Si", "Si", "Pt", "Pt", "Pt", "Pt", "Pt", "Pt", "Pt", "Pt", "V", "V", "V", "V", "V", "V", "V", "V", "Pt", "Pt", "Pt", "Pt", "Pt", "Pt", "Pt", "Pt", "V", "V", "V", "V", "V", "V", "V", "V", "Pt", "Pt", "Pt", "Pt", "Pt", "Pt", "Pt", "Pt"], "cartesian_positions_angstrom": [[3.929, 3.879, -15.31], [3.928, 0.052, -15.308], [7.848, 7.838, -15.294], [7.849, 3.938, -15.288], [1.972, 1.97, -15.25], [5.878, 1.971, -15.25], [1.926, 5.89, -15.24], [5.926, 5.891, -15.241], [3.927, 5.897, -13.509], [3.926, 1.966, -13.428], [7.847, 1.966, -13.399], [1.958, 3.927, -13.378], [5.894, 3.927, -13.38], [1.96, 0.013, -13.349], [5.891, 0.014, -13.349], [7.846, 5.894, -13.342], [3.926, 7.794, -11.902], [7.848, 3.908, -11.853], [7.845, 0.034, -11.837], [3.925, 3.981, -11.736], [3.919, 1.867, -10.545], [7.841, 5.888, -10.408], [7.84, 1.972, -10.342], [3.92, 6.001, -10.288], [5.732, 1.948, -9.1], [2.108, 1.949, -9.099], [1.934, 5.892, -8.982], [5.906, 5.892, -8.982], [5.874, 3.888, -7.647], [1.967, 3.889, -7.646], [1.955, 0.033, -7.627], [5.889, 0.033, -7.626], [3.92, 3.922, -6.246], [3.921, 0.0, -6.245], [-0.001, 3.912, -6.255], [0.001, 0.012, -6.237], [3.921, 5.881, -4.852], [3.921, 1.96, -4.852], [0.0, 5.881, -4.852], [0.0, 1.96, -4.852], [5.881, 1.96, -3.465], [5.881, 5.881, -3.465], [1.96, 1.96, -3.465], [1.96, 5.881, -3.465], [5.881, 3.921, -2.079], [5.881, 0.0, -2.079], [1.96, 3.921, -2.079], [1.96, 0.0, -2.079], [0.0, 0.0, -0.693], [0.0, 3.921, -0.693], [3.921, 0.0, -0.693], [3.921, 3.921, -0.693], [0.0, 1.96, 0.693], [0.0, 5.881, 0.693], [3.921, 1.96, 0.693], [3.921, 5.881, 0.693], [1.96, 5.881, 2.079], [1.96, 1.96, 2.079], [5.881, 5.881, 2.079], [5.881, 1.96, 2.079], [1.96, 0.0, 3.465], [1.96, 3.921, 3.465], [5.881, 0.0, 3.465], [5.881, 3.921, 3.465], [3.921, 3.921, 4.852], [3.921, 0.0, 4.852], [7.841, 3.921, 4.852], [7.841, 0.0, 4.852], [3.921, 5.88, 6.245], [3.921, 1.959, 6.245], [7.842, 5.88, 6.246], [7.842, 1.959, 6.246], [1.96, 5.876, 7.642], [5.88, 1.954, 7.643], [5.881, 5.876, 7.643], [1.96, 1.956, 7.642], [5.884, 3.913, 9.012], [1.963, 3.914, 9.013], [1.963, 7.835, 9.011], [5.884, 7.834, 9.014], [3.922, 3.922, 10.454], [3.919, -0.0, 10.454], [7.84, 3.92, 10.454], [0.002, 0.001, 10.454], [3.921, 1.959, 11.937], [7.842, 5.88, 11.936], [7.841, 1.959, 11.939], [3.921, 5.88, 11.939], [1.961, 3.92, 11.99], [5.882, -0.001, 11.992], [5.882, 3.92, 11.995], [1.961, -0.0, 11.999], [5.88, 1.958, 13.833], [5.883, 5.879, 13.832], [1.958, 5.878, 13.832], [1.959, 1.964, 13.833], [0.002, 3.921, 13.887], [7.841, -0.001, 13.888], [3.92, 3.918, 13.887], [3.924, 0.001, 13.887], [5.884, 3.921, 15.757], [3.923, 1.961, 15.734], [5.884, 0.0, 15.757], [3.924, 5.882, 15.733], [1.963, 3.921, 15.758], [0.003, 1.961, 15.739], [1.963, 0.001, 15.756], [0.003, 5.882, 15.736], [3.921, 3.92, 17.636], [1.965, 1.959, 17.637], [3.921, 0.0, 17.637], [1.958, 5.883, 17.639], [7.842, 3.93, 17.637], [5.876, 1.959, 17.637], [7.842, -0.009, 17.637], [5.884, 5.882, 17.639], [5.882, 3.923, 19.541], [3.923, 1.962, 19.525], [5.882, 0.0, 19.544], [3.923, 5.882, 19.515], [1.965, 3.924, 19.54], [0.002, 1.962, 19.504], [1.964, 0.0, 19.544], [0.002, 5.882, 19.529]]}, "structure_relaxed_in_r2scan": {"lattice_angstrom": [[7.841, 0.0, 0.0], [0.0, 7.841, 0.0], [-3.924, -0.011, 36.683]], "species": ["V", "V", "V", "V", "V", "V", "V", "V", "Pt", "Pt", "Pt", "Pt", "Pt", "Pt", "Pt", "Pt", "Si", "Si", "Si", "Ge", "Pt", "Ge", "Ge", "Ge", "Si", "Si", "Si", "Si", "Ge", "Ge", "Ge", "Ge", "Si", "Si", "Si", "Si", "Ge", "Ge", "Ge", "Ge", "Si", "Si", "Si", "Si", "Ge", "Ge", "Ge", "Ge", "Si", "Si", "Si", "Si", "Ge", "Ge", "Ge", "Ge", "Si", "Si", "Si", "Si", "Ge", "Ge", "Ge", "Ge", "Si", "Si", "Si", "Si", "Ge", "Ge", "Ge", "Ge", "Si", "Si", "Si", "Si", "Ge", "Ge", "Ge", "Ge", "Si", "Si", "Si", "Si", "Pt", "Pt", "Pt", "Pt", "Pt", "Pt", "Pt", "Pt", "V", "V", "V", "V", "V", "V", "V", "V", "Pt", "Pt", "Pt", "Pt", "Pt", "Pt", "Pt", "Pt", "V", "V", "V", "V", "V", "V", "V", "V", "Pt", "Pt", "Pt", "Pt", "Pt", "Pt", "Pt", "Pt"], "cartesian_positions_angstrom": [[3.924, 3.924, -15.307], [3.924, 0.009, -15.297], [7.846, 7.843, -15.292], [7.847, 3.944, -15.281], [1.988, 1.974, -15.218], [5.863, 1.973, -15.218], [1.96, 5.893, -15.204], [5.888, 5.892, -15.204], [3.925, 5.893, -13.376], [3.925, 1.971, -13.428], [7.846, 1.969, -13.394], [1.945, 3.933, -13.41], [5.905, 3.933, -13.41], [1.942, 0.012, -13.392], [5.908, 0.012, -13.394], [7.846, 5.893, -13.338], [3.925, 7.837, -11.93], [7.845, 3.903, -11.852], [7.845, 0.034, -11.844], [3.926, 3.921, -11.747], [3.92, 1.845, -10.488], [7.842, 5.887, -10.432], [7.843, 1.968, -10.374], [3.921, 5.991, -10.322], [5.748, 1.947, -9.071], [2.093, 1.947, -9.069], [1.939, 5.889, -9.008], [5.903, 5.889, -9.009], [5.874, 3.896, -7.654], [1.969, 3.896, -7.651], [1.956, 0.021, -7.631], [5.887, 0.021, -7.633], [3.922, 3.926, -6.246], [3.922, -0.005, -6.243], [-0.001, 3.911, -6.257], [-0.0, 0.01, -6.238], [3.921, 5.881, -4.852], [3.921, 1.96, -4.852], [0.0, 5.881, -4.852], [0.0, 1.96, -4.852], [5.881, 1.96, -3.465], [5.881, 5.881, -3.465], [1.96, 1.96, -3.465], [1.96, 5.881, -3.465], [5.881, 3.921, -2.079], [5.881, 0.0, -2.079], [1.96, 3.921, -2.079], [1.96, 0.0, -2.079], [0.0, 0.0, -0.693], [0.0, 3.921, -0.693], [3.921, 0.0, -0.693], [3.921, 3.921, -0.693], [0.0, 1.96, 0.693], [0.0, 5.881, 0.693], [3.921, 1.96, 0.693], [3.921, 5.881, 0.693], [1.96, 5.881, 2.079], [1.96, 1.96, 2.079], [5.881, 5.881, 2.079], [5.881, 1.96, 2.079], [1.96, 0.0, 3.465], [1.96, 3.921, 3.465], [5.881, 0.0, 3.465], [5.881, 3.921, 3.465], [3.921, 3.921, 4.852], [3.921, 0.0, 4.852], [7.841, 3.921, 4.852], [7.841, 0.0, 4.852], [3.921, 5.88, 6.25], [3.921, 1.96, 6.25], [7.841, 5.88, 6.25], [7.841, 1.96, 6.249], [1.96, 5.877, 7.643], [5.881, 1.957, 7.642], [5.881, 5.878, 7.644], [1.96, 1.958, 7.641], [5.881, 3.916, 9.016], [1.962, 3.916, 9.016], [1.962, 7.838, 9.015], [5.881, 7.838, 9.017], [3.922, 3.923, 10.458], [3.92, -0.001, 10.458], [7.842, 3.924, 10.458], [0.002, 0.0, 10.458], [3.922, 1.96, 11.998], [7.842, 5.88, 11.995], [7.842, 1.96, 11.994], [3.922, 5.88, 11.998], [1.96, 3.921, 11.951], [5.883, -0.0, 11.949], [5.883, 3.921, 11.952], [1.96, -0.0, 11.952], [5.88, 1.96, 13.796], [5.878, 5.884, 13.795], [1.964, 5.883, 13.795], [1.962, 1.958, 13.796], [0.001, 3.92, 13.89], [7.842, -0.0, 13.89], [3.921, 3.92, 13.888], [3.921, 0.0, 13.888], [5.883, 3.921, 15.719], [3.921, 1.96, 15.739], [5.882, -0.001, 15.722], [3.921, 5.881, 15.737], [1.96, 3.921, 15.719], [0.001, 1.96, 15.732], [1.96, -0.001, 15.723], [0.0, 5.881, 15.734], [3.921, 3.924, 17.64], [1.966, 1.96, 17.636], [3.921, -0.002, 17.64], [1.961, 5.879, 17.637], [7.842, 3.924, 17.637], [5.877, 1.961, 17.636], [7.842, -0.004, 17.637], [5.881, 5.88, 17.637], [5.878, 3.918, 19.538], [3.922, 1.96, 19.542], [5.879, 0.003, 19.54], [3.921, 5.882, 19.555], [1.964, 3.918, 19.538], [0.001, 1.958, 19.535], [1.963, 0.003, 19.54], [0.001, 5.882, 19.544]]}}], "notes_on_the_results": {"notes": ["at hole barriers under 0.13 eV the Fermi level is inside r²SCAN's own valence band, whose holes may hold the barrier up", "in 1 of its 3 cells the two crystals have mixed, so the interface isn't abrupt: the barrier there is that of the mixed layer found, and not of the contact's own crystal and face, and the interface energy includes the heat of that reaction, as far as this thin cell and short search let it go", "the search could add or remove atoms at the chemical potentials given, as if from a reservoir, and the interface energy includes what that gained; had the two crystals been their only source, with pure elements left over, the same cells would give 0.81 J/m², or less if those elements reacted in turn"]}, "run_times": ["structure search with the learned potential PET-MAD, 8 runs (118 to 165 atoms): 582 to 950 s each on 16 vCPUs (AMD EPYC, Intel Xeon).", "r²SCAN relaxation in our DFT code, 3 runs (118 to 133 atoms): 103 to 209 s each on 16 vCPUs (AMD EPYC, Intel Xeon).", "r²SCAN single point in our DFT code (118 atoms): 655 s on 16 vCPUs (AMD EPYC).", "r²SCAN single point in our DFT code, 2 runs (124 to 133 atoms): 138 to 196 s each on 16 vCPUs (AMD EPYC, Intel Xeon)."]}